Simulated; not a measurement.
{"material": "amorphous Mg₀.₆Hf₀.₄O₁.₄ on Si₃Ge", "family": "amorphous insulators on silicon, germanium and other cubic channels", "design": {"channel": "Si3Ge", "host": "Mg", "guest": "Hf", "share": 0.4, "nitrogen": 0}, "what": "one periodic stack of amorphous Mg₀.₆Hf₀.₄O₁.₄ and Si₃Ge(001), with two interfaces", "formula": "Hf22Mg33Ge24O93Si64", "method": "A stack is periodic, with two abrupt interfaces on Si₃Ge(001), and has no native oxide, interlayer, hydrogen or fixed charge. The insulator has just enough extra anions to take the electrons of the faces' cut bonds. The channel is an unstrained, ordered cell of eight atoms, and not a random alloy. The insulator was melted and quenched between the faces by the learned potential PET-MAD, with every mass set to 25 u, under restraints that keep the channel whole, its back bonds free of anions, the anions apart and the film unpolarised. Then r²SCAN relaxed it for up to about eight steps at one k-point, with the channel's inner planes held, and lined up the two sides by the potentials at their atoms. The insulator's edges are medians over 6 cells of the glass alone, which PET-MAD quenched and r²SCAN relaxed. They are from PBE0 with 1/ε∞ of exact exchange, in one snapshot of PET-MAD's zero-point and 300 K vibrations. The channel's edges are HSE06's at r²SCAN's lattice, with the valence edge raised as spin–orbit coupling raises r²SCAN's. The code is our DFT code, but for the channel's lattice and spin–orbit shift and the glass's ε∞, which are VASP's.", "check_against_measurements": {"summary": "This method failed its check, against internal photoemission from one group on 12 channels and photoemission from seven groups on silicon. Between channels, a change in the insulator's conduction edge over the channel's valence edge was 0.68 eV off (root mean square), where 0.5 was allowed and predicting no change gives 0.70. A change of insulator was 0.69 eV off for electrons, against 0.64, and 0.87 for holes, against 0.92. Without silica, both were about twice as far off as predicting no change. Against internal photoemission, the conduction edges of insulators other than silica lay 0.5 eV too low on silicon, on average, and 0.5 eV too high on germanium. Barriers for holes were 0.7 eV too high on average, and Al₂O₃'s and HfO₂'s on silicon 0.9 to 2.3 eV too high. Nine of the alloy channels weren't compared, SiGe among them. The channel's gap, which the barrier for electrons subtracts, is unchecked, as are the density, the permittivity and the bonds.", "properties": {}}, "caveats": ["The potential feels no long-range field, and it sets where the ions near the interface end up, and so the interface's dipole. Melting eight pairs again in r²SCAN moved their mean barriers by up to 0.7 eV, and the standard errors leave that out.", "A stack has a gap if r²SCAN gives it over 0.3 eV at its one k-point. The others are averaged in, and the mean is unsound if they are the majority.", "By our own rule, a cell is partly crystallised if its cations' strongest Bragg peak is over half a perfect crystal's. Glassy ones have 0.15 to 0.4 of it, and some lie between.", "The hybrid's gaps of these glasses can miss those of real films by about 2 eV either way. Silica's is 9.9 eV against a measured 8.9 (Afanas'ev and Stesmans, 2000)."], "against_photoemission": "This very pair wasn't compared. In the check's MgO on Si, the insulator's conduction edge over the channel's valence edge is 0.80 eV below one group's measured value, and the barrier for holes is 0.31 eV above what follows from that group's gap of the insulator. This design may miss by another amount.", "this_stack": {"electron_barrier_ev": 2.128, "hole_barrier_ev": 3.173, "r2scan_gap_at_one_k_point_ev": 1.057}, "mean_of_all_stacks": {"electron_barrier_ev": 2.168, "hole_barrier_ev": 3.132, "percent_with_a_gap": 100.0}, "partly_crystallised": false, "strongest_bragg_peak_of_the_cations": 0.245, "mean_atom_of_the_channel_faces": {"bonds_to_insulator_anions": 2.0, "bonds_to_insulator_cations": 0.125, "bonds_along_the_face": 0.0, "share_with_under_four_bonds": 0.0}, "largest_force_left_ev_angstrom": 0.083, "quench_ps": 14.1, "structure_from_learned_potential": {"lattice_angstrom": [[10.99, 0.0, 0.0], [0.0, 10.99, 0.0], [0.0, 0.0, 31.304]], "sites_fractional": [["Si", 0.0519, 0.012, 0.4387], ["Si", 0.231, 0.2396, 0.4396], ["Si", 0.9667, 0.4937, 0.4407], ["Si", 0.2833, 0.7555, 0.4405], ["Si", 0.4617, 0.9873, 0.4493], ["Si", 0.784, 0.2659, 0.44], ["Si", 0.5343, 0.5386, 0.4427], ["Si", 0.7462, 0.7418, 0.4446], ["Ge", 0.1185, 0.3828, 0.3985], ["Si", 0.3752, 0.1283, 0.3979], ["Ge", 0.1426, 0.8657, 0.3939], ["Si", 0.3946, 0.6304, 0.3947], ["Ge", 0.6299, 0.3755, 0.4006], ["Si", 0.8957, 0.1253, 0.3982], ["Ge", 0.6234, 0.8859, 0.4045], ["Si", 0.8695, 0.6316, 0.3947], ["Si", 0.0035, 0.2532, 0.3513], ["Ge", 0.257, 0.0042, 0.35], ["Si", 0.0017, 0.7509, 0.3517], ["Ge", 0.2552, 0.5046, 0.3532], ["Si", 0.5019, 0.2517, 0.3539], ["Ge", 0.7543, 0.0042, 0.3552], ["Si", 0.5099, 0.7604, 0.3521], ["Ge", 0.7484, 0.5007, 0.3511], ["Si", 0.1236, 0.1264, 0.3072], ["Si", 0.3764, 0.3736, 0.3072], ["Si", 0.1236, 0.6264, 0.3072], ["Si", 0.3764, 0.8736, 0.3072], ["Si", 0.6236, 0.1264, 0.3072], ["Si", 0.8764, 0.3736, 0.3072], ["Si", 0.6236, 0.6264, 0.3072], ["Si", 0.8764, 0.8736, 0.3072], ["Si", 0.9986, 0.0014, 0.2643], ["Si", 0.2514, 0.2486, 0.2643], ["Si", 0.9986, 0.5014, 0.2643], ["Si", 0.2514, 0.7486, 0.2643], ["Si", 0.4986, 0.0014, 0.2643], ["Si", 0.7514, 0.2486, 0.2643], ["Si", 0.4986, 0.5014, 0.2643], ["Si", 0.7514, 0.7486, 0.2643], ["Ge", 0.1236, 0.3736, 0.2204], ["Si", 0.3764, 0.1264, 0.2204], ["Ge", 0.1236, 0.8736, 0.2204], ["Si", 0.3764, 0.6264, 0.2204], ["Ge", 0.6236, 0.3736, 0.2204], ["Si", 0.8764, 0.1264, 0.2204], ["Ge", 0.6236, 0.8736, 0.2204], ["Si", 0.8764, 0.6264, 0.2204], ["Si", 0.9986, 0.2486, 0.1755], ["Ge", 0.2514, 0.0014, 0.1755], ["Si", 0.9986, 0.7486, 0.1755], ["Ge", 0.2514, 0.5014, 0.1755], ["Si", 0.4986, 0.2486, 0.1755], ["Ge", 0.7514, 0.0014, 0.1755], ["Si", 0.4986, 0.7486, 0.1755], ["Ge", 0.7514, 0.5014, 0.1755], ["Si", 0.1236, 0.1264, 0.1317], ["Si", 0.3764, 0.3736, 0.1317], ["Si", 0.1236, 0.6264, 0.1317], ["Si", 0.3764, 0.8736, 0.1317], ["Si", 0.6236, 0.1264, 0.1317], ["Si", 0.8764, 0.3736, 0.1317], ["Si", 0.6236, 0.6264, 0.1317], ["Si", 0.8764, 0.8736, 0.1317], ["Si", 0.005, 0.9968, 0.0858], ["Si", 0.2515, 0.2468, 0.0889], ["Si", 0.9986, 0.4987, 0.0874], ["Si", 0.2514, 0.75, 0.087], ["Si", 0.4996, 0.9996, 0.088], ["Si", 0.7562, 0.2449, 0.0853], ["Si", 0.5048, 0.4962, 0.0886], ["Si", 0.7533, 0.7471, 0.0914], ["Ge", 0.1263, 0.3695, 0.0437], ["Si", 0.3693, 0.1191, 0.0443], ["Ge", 0.1226, 0.8627, 0.0381], ["Si", 0.3881, 0.6306, 0.0467], ["Ge", 0.6222, 0.3652, 0.0411], ["Si", 0.8896, 0.1241, 0.0398], ["Ge", 0.636, 0.8735, 0.0475], ["Si", 0.8692, 0.6254, 0.0462], ["Si", 0.0301, 0.2321, 0.995], ["Ge", 0.2352, 0.0136, 0.9902], ["Si", 0.9807, 0.7401, 0.9974], ["Ge", 0.2794, 0.486, 0.0036], ["Si", 0.4782, 0.2492, 0.0005], ["Ge", 0.7857, 0.964, 0.9983], ["Si", 0.5245, 0.7435, 0.0036], ["Ge", 0.7226, 0.5263, 0.9984], ["Mg", 0.0586, 0.7376, 0.7437], ["Mg", 0.3944, 0.4128, 0.9261], ["O", 0.2207, 0.1448, 0.5628], ["Mg", 0.6004, 0.6943, 0.6615], ["O", 0.7244, 0.1895, 0.4789], ["O", 0.7658, 0.3416, 0.5545], ["O", 0.1581, 0.0734, 0.866], ["O", 0.7431, 0.6284, 0.7932], ["Mg", 0.652, 0.1163, 0.7321], ["O", 0.3785, 0.2453, 0.6276], ["Mg", 0.4336, 0.6164, 0.8333], ["Hf", 0.0423, 0.4461, 0.8397], ["Mg", 0.5964, 0.5883, 0.7587], ["O", 0.5724, 0.4157, 0.924], ["O", 0.8401, 0.3894, 0.6405], ["O", 0.3608, 0.9383, 0.8348], ["O", 0.3399, 0.7182, 0.8835], ["O", 0.9276, 0.8918, 0.6494], ["O", 0.7237, 0.953, 0.732], ["O", 0.5076, 0.2592, 0.5477], ["Hf", 0.807, 0.824, 0.6973], ["Mg", 0.9606, 0.2723, 0.6664], ["Mg", 0.716, 0.3585, 0.6847], ["Mg", 0.5842, 0.8556, 0.7569], ["O", 0.6629, 0.9189, 0.8142], ["O", 0.6087, 0.6388, 0.9797], ["O", 0.4865, 0.1562, 0.7052], ["O", 0.0142, 0.1517, 0.7115], ["Mg", 0.5107, 0.9995, 0.9407], ["Hf", 0.7349, 0.9897, 0.8855], ["O", 0.9814, 0.1305, 0.6273], ["Mg", 0.8894, 0.4505, 0.5246], ["Hf", 0.7106, 0.4732, 0.6009], ["O", 0.992, 0.5651, 0.4855], ["O", 0.5386, 0.5304, 0.5824], ["O", 0.4695, 0.5203, 0.4889], ["Mg", 0.8993, 0.9458, 0.52], ["Mg", 0.1879, 0.6588, 0.9211], ["Mg", 0.5881, 0.6149, 0.5285], ["Mg", 0.505, 0.7262, 0.9128], ["O", 0.5768, 0.0763, 0.8798], ["O", 0.8727, 0.381, 0.4603], ["O", 0.4141, 0.1922, 0.7993], ["O", 0.8802, 0.4008, 0.8726], ["O", 0.7126, 0.0045, 0.9498], ["O", 0.7652, 0.5751, 0.5475], ["O", 0.8342, 0.6494, 0.8745], ["Mg", 0.4428, 0.3804, 0.5892], ["Mg", 0.4023, 0.6529, 0.5917], ["Mg", 0.8513, 0.0253, 0.6061], ["Mg", 0.5107, 0.038, 0.8198], ["Mg", 0.906, 0.5435, 0.6649], ["Mg", 0.3064, 0.4591, 0.7624], ["O", 0.6728, 0.8558, 0.6461], ["O", 0.3065, 0.9832, 0.9383], ["O", 0.1801, 0.1642, 0.7849], ["O", 0.7961, 0.5016, 0.949], ["Hf", 0.1425, 0.4856, 0.6012], ["O", 0.851, 0.1363, 0.8822], ["O", 0.0035, 0.6128, 0.7996], ["Hf", 0.2527, 0.2389, 0.8403], ["Mg", 0.2564, 0.3129, 0.6686], ["O", 0.1406, 0.1262, 0.4552], ["O", 0.5855, 0.6127, 0.8681], ["O", 0.7698, 0.8988, 0.564], ["O", 0.2256, 0.6862, 0.6078], ["O", 0.4721, 0.7381, 0.789], ["O", 0.7077, 0.4531, 0.7362], ["O", 0.2557, 0.6733, 0.7443], ["O", 0.2248, 0.6772, 0.48], ["O", 0.243, 0.4941, 0.6605], ["O", 0.0261, 0.9228, 0.4788], ["Hf", 0.6736, 0.2004, 0.5399], ["O", 0.4677, 0.4834, 0.7881], ["Hf", 0.29, 0.0757, 0.6185], ["O", 0.9227, 0.1031, 0.802], ["O", 0.9706, 0.4217, 0.7128], ["O", 0.5268, 0.7656, 0.5628], ["O", 0.2385, 0.1097, 0.6789], ["O", 0.1388, 0.8398, 0.8157], ["Hf", 0.7062, 0.7426, 0.8419], ["O", 0.6433, 0.6363, 0.4613], ["O", 0.4299, 0.6941, 0.6547], ["O", 0.0352, 0.3875, 0.5557], ["Hf", 0.8676, 0.5188, 0.7574], ["O", 0.1164, 0.3191, 0.6283], ["O", 0.638, 0.8341, 0.8946], ["O", 0.4408, 0.9683, 0.7579], ["O", 0.0081, 0.6033, 0.6186], ["O", 0.2961, 0.4806, 0.565], ["O", 0.4772, 0.0563, 0.4944], ["Mg", 0.0232, 0.1791, 0.9051], ["O", 0.2773, 0.5303, 0.949], ["Hf", 0.3266, 0.1278, 0.7417], ["O", 0.8656, 0.8674, 0.8454], ["O", 0.2036, 0.407, 0.8097], ["Mg", 0.9686, 0.4848, 0.9335], ["Hf", 0.2401, 0.9136, 0.8813], ["Mg", 0.367, 0.1814, 0.5198], ["Hf", 0.8224, 0.2393, 0.827], ["Mg", 0.549, 0.3202, 0.8005], ["O", 0.8177, 0.7877, 0.487], ["O", 0.0694, 0.5745, 0.8837], ["O", 0.1202, 0.7724, 0.6815], ["O", 0.1617, 0.9452, 0.6251], ["O", 0.3791, 0.3561, 0.9871], ["O", 0.8893, 0.8465, 0.9783], ["O", 0.3816, 0.2926, 0.881], ["O", 0.9338, 0.3623, 0.7928], ["Mg", 0.829, 0.9639, 0.7839], ["Mg", 0.0713, 0.282, 0.7507], ["O", 0.4597, 0.0131, 0.6167], ["O", 0.2861, 0.307, 0.4821], ["O", 0.5931, 0.3532, 0.6344], ["O", 0.9138, 0.1061, 0.5472], ["O", 0.5159, 0.1742, 0.9585], ["Mg", 0.829, 0.7345, 0.5492], ["Hf", 0.3158, 0.8427, 0.7804], ["O", 0.0997, 0.8105, 0.9001], ["O", 0.2054, 0.9597, 0.7419], ["O", 0.6609, 0.3349, 0.8514], ["O", 0.6805, 0.1893, 0.7879], ["O", 0.3705, 0.8687, 0.4568], ["O", 0.7121, 0.1841, 0.6799], ["Hf", 0.7099, 0.4805, 0.8898], ["Hf", 0.0686, 0.7845, 0.6149], ["Mg", 0.2981, 0.4882, 0.5018], ["O", 0.9851, 0.3071, 0.9539], ["O", 0.9569, 0.8941, 0.7367], ["Hf", 0.5566, 0.1755, 0.6455], ["O", 0.1076, 0.3057, 0.8737], ["Hf", 0.0734, 0.9961, 0.69], ["O", 0.6729, 0.0956, 0.5949], ["Hf", 0.2679, 0.6636, 0.6777], ["Mg", 0.0847, 0.0219, 0.8012], ["Mg", 0.0559, 0.7385, 0.4955], ["O", 0.7419, 0.6062, 0.6426], ["Hf", 0.9964, 0.7341, 0.8534], ["O", 0.0424, 0.6406, 0.9663], ["Hf", 0.0467, 0.2084, 0.5743], ["Mg", 0.5525, 0.2483, 0.8981], ["O", 0.6478, 0.726, 0.7193], ["O", 0.4751, 0.8274, 0.9649], ["Hf", 0.6039, 0.9055, 0.5918], ["O", 0.9986, 0.7926, 0.5541], ["O", 0.2692, 0.312, 0.7293], ["O", 0.9012, 0.6621, 0.7157], ["O", 0.1159, 0.124, 0.9718]]}, "structure_after_r2scan": {"lattice_angstrom": [[10.99, 0.0, 0.0], [0.0, 10.99, 0.0], [0.0, 0.0, 31.304]], "sites_fractional": [["Si", 0.041, 0.0145, 0.4379], ["Si", 0.2235, 0.2382, 0.4384], ["Si", 0.9588, 0.4941, 0.4402], ["Si", 0.2737, 0.7596, 0.4393], ["Si", 0.4549, 0.9882, 0.448], ["Si", 0.7744, 0.2674, 0.4383], ["Si", 0.5235, 0.5387, 0.4406], ["Si", 0.7363, 0.7393, 0.4427], ["Ge", 0.1127, 0.384, 0.3987], ["Si", 0.3701, 0.1294, 0.3975], ["Ge", 0.1336, 0.869, 0.3935], ["Si", 0.3863, 0.6336, 0.3939], ["Ge", 0.6222, 0.3766, 0.3996], ["Si", 0.8885, 0.1272, 0.3978], ["Ge", 0.6172, 0.8867, 0.4042], ["Si", 0.865, 0.6324, 0.3942], ["Si", 0.001, 0.2519, 0.351], ["Ge", 0.2549, 0.003, 0.3497], ["Si", 0.999, 0.7493, 0.3511], ["Ge", 0.2522, 0.5032, 0.3528], ["Si", 0.4987, 0.2499, 0.3531], ["Ge", 0.7515, 0.0032, 0.3545], ["Si", 0.5072, 0.7593, 0.3516], ["Ge", 0.7464, 0.4995, 0.3505], ["Si", 0.1236, 0.1264, 0.3072], ["Si", 0.3764, 0.3736, 0.3072], ["Si", 0.1236, 0.6264, 0.3072], ["Si", 0.3764, 0.8736, 0.3072], ["Si", 0.6236, 0.1264, 0.3072], ["Si", 0.8764, 0.3736, 0.3072], ["Si", 0.6236, 0.6264, 0.3072], ["Si", 0.8764, 0.8736, 0.3072], ["Si", 0.9986, 0.0014, 0.2643], ["Si", 0.2514, 0.2486, 0.2643], ["Si", 0.9986, 0.5014, 0.2643], ["Si", 0.2514, 0.7486, 0.2643], ["Si", 0.4986, 0.0014, 0.2643], ["Si", 0.7514, 0.2486, 0.2643], ["Si", 0.4986, 0.5014, 0.2643], ["Si", 0.7514, 0.7486, 0.2643], ["Ge", 0.1236, 0.3736, 0.2204], ["Si", 0.3764, 0.1264, 0.2204], ["Ge", 0.1236, 0.8736, 0.2204], ["Si", 0.3764, 0.6264, 0.2204], ["Ge", 0.6236, 0.3736, 0.2204], ["Si", 0.8764, 0.1264, 0.2204], ["Ge", 0.6236, 0.8736, 0.2204], ["Si", 0.8764, 0.6264, 0.2204], ["Si", 0.9986, 0.2486, 0.1755], ["Ge", 0.2514, 0.0014, 0.1755], ["Si", 0.9986, 0.7486, 0.1755], ["Ge", 0.2514, 0.5014, 0.1755], ["Si", 0.4986, 0.2486, 0.1755], ["Ge", 0.7514, 0.0014, 0.1755], ["Si", 0.4986, 0.7486, 0.1755], ["Ge", 0.7514, 0.5014, 0.1755], ["Si", 0.1236, 0.1264, 0.1317], ["Si", 0.3764, 0.3736, 0.1317], ["Si", 0.1236, 0.6264, 0.1317], ["Si", 0.3764, 0.8736, 0.1317], ["Si", 0.6236, 0.1264, 0.1317], ["Si", 0.8764, 0.3736, 0.1317], ["Si", 0.6236, 0.6264, 0.1317], ["Si", 0.8764, 0.8736, 0.1317], ["Si", 0.0035, 0.9961, 0.0856], ["Si", 0.2495, 0.2485, 0.089], ["Si", 0.9972, 0.4991, 0.0875], ["Si", 0.2506, 0.7494, 0.0871], ["Si", 0.4996, 0.9991, 0.0884], ["Si", 0.7541, 0.2451, 0.0853], ["Si", 0.5041, 0.4952, 0.0883], ["Si", 0.7524, 0.7475, 0.0912], ["Ge", 0.1215, 0.3697, 0.0431], ["Si", 0.3685, 0.1187, 0.0456], ["Ge", 0.1204, 0.8602, 0.0378], ["Si", 0.3839, 0.6275, 0.0465], ["Ge", 0.6197, 0.3632, 0.0403], ["Si", 0.8837, 0.1218, 0.0396], ["Ge", 0.6319, 0.8719, 0.047], ["Si", 0.8665, 0.6236, 0.0461], ["Si", 0.0247, 0.2297, 0.9957], ["Ge", 0.2323, 0.0147, 0.9937], ["Si", 0.9747, 0.7395, 0.9973], ["Ge", 0.2753, 0.483, 0.0034], ["Si", 0.4733, 0.247, 0.0005], ["Ge", 0.7797, 0.9621, 0.9974], ["Si", 0.5209, 0.7388, 0.004], ["Ge", 0.7197, 0.524, 0.9988], ["Mg", 0.0375, 0.7388, 0.7438], ["Mg", 0.3806, 0.4031, 0.9253], ["O", 0.1973, 0.1403, 0.5613], ["Mg", 0.5773, 0.6911, 0.6588], ["O", 0.7103, 0.1934, 0.4766], ["O", 0.7459, 0.3414, 0.553], ["O", 0.1393, 0.0625, 0.8671], ["O", 0.7207, 0.6201, 0.7921], ["Mg", 0.6266, 0.1081, 0.7298], ["O", 0.3551, 0.2431, 0.6262], ["Mg", 0.4217, 0.6042, 0.8309], ["Hf", 0.025, 0.4383, 0.8382], ["Mg", 0.5784, 0.5789, 0.7559], ["O", 0.5586, 0.4069, 0.9232], ["O", 0.8182, 0.3854, 0.6393], ["O", 0.3309, 0.9305, 0.8331], ["O", 0.3237, 0.7225, 0.8862], ["O", 0.9028, 0.8852, 0.6467], ["O", 0.6991, 0.9455, 0.7296], ["O", 0.4927, 0.2569, 0.5479], ["Hf", 0.7839, 0.817, 0.6948], ["Mg", 0.9415, 0.2684, 0.6645], ["Mg", 0.6955, 0.3498, 0.6832], ["Mg", 0.5626, 0.8467, 0.7557], ["O", 0.6445, 0.9084, 0.8127], ["O", 0.6056, 0.6345, 0.9804], ["O", 0.4619, 0.1492, 0.703], ["O", 0.9919, 0.1459, 0.7094], ["Mg", 0.5054, 0.9932, 0.9424], ["Hf", 0.7188, 0.981, 0.8835], ["O", 0.9598, 0.1262, 0.6248], ["Mg", 0.8706, 0.4512, 0.5232], ["Hf", 0.6905, 0.4713, 0.5997], ["O", 0.9814, 0.5651, 0.4853], ["O", 0.5188, 0.5288, 0.5815], ["O", 0.4573, 0.5181, 0.4867], ["Mg", 0.8782, 0.9457, 0.5182], ["Mg", 0.1737, 0.653, 0.9204], ["Mg", 0.5695, 0.6137, 0.5277], ["Mg", 0.4904, 0.7198, 0.9127], ["O", 0.5582, 0.0656, 0.8788], ["O", 0.8629, 0.382, 0.4586], ["O", 0.3941, 0.1834, 0.798], ["O", 0.8643, 0.3921, 0.8716], ["O", 0.7038, 0.9958, 0.9483], ["O", 0.7456, 0.5743, 0.546], ["O", 0.818, 0.6396, 0.873], ["Mg", 0.4233, 0.3785, 0.5887], ["Mg", 0.3795, 0.6503, 0.5898], ["Mg", 0.8267, 0.0228, 0.6052], ["Mg", 0.4868, 0.0256, 0.8191], ["Mg", 0.8853, 0.5394, 0.6636], ["Mg", 0.2863, 0.4522, 0.761], ["O", 0.6472, 0.8537, 0.6437], ["O", 0.2994, 0.9809, 0.9412], ["O", 0.1588, 0.1529, 0.7847], ["O", 0.7854, 0.4932, 0.9483], ["Hf", 0.1212, 0.4827, 0.5992], ["O", 0.8295, 0.1313, 0.8809], ["O", 0.9814, 0.5999, 0.799], ["Hf", 0.2351, 0.2303, 0.8392], ["Mg", 0.232, 0.3081, 0.6675], ["O", 0.1339, 0.1248, 0.4541], ["O", 0.5677, 0.6046, 0.8677], ["O", 0.7472, 0.8968, 0.5617], ["O", 0.2024, 0.6821, 0.6059], ["O", 0.4487, 0.7306, 0.7881], ["O", 0.6899, 0.4459, 0.7343], ["O", 0.2375, 0.6632, 0.7422], ["O", 0.2116, 0.6833, 0.4785], ["O", 0.2189, 0.4892, 0.6588], ["O", 0.0104, 0.9272, 0.478], ["Hf", 0.6593, 0.1972, 0.5379], ["O", 0.4502, 0.4735, 0.7861], ["Hf", 0.2666, 0.0734, 0.6171], ["O", 0.9026, 0.0946, 0.8015], ["O", 0.9509, 0.4162, 0.7111], ["O", 0.504, 0.7632, 0.5608], ["O", 0.215, 0.1079, 0.6774], ["O", 0.1059, 0.822, 0.8073], ["Hf", 0.6901, 0.734, 0.8412], ["O", 0.6326, 0.6349, 0.459], ["O", 0.4065, 0.6878, 0.6531], ["O", 0.0157, 0.3849, 0.5535], ["Hf", 0.8497, 0.5117, 0.7558], ["O", 0.0937, 0.3152, 0.626], ["O", 0.6221, 0.8258, 0.8937], ["O", 0.4195, 0.9601, 0.7572], ["O", 0.9857, 0.5989, 0.6165], ["O", 0.2773, 0.4789, 0.5635], ["O", 0.4721, 0.0556, 0.4937], ["Mg", 0.0003, 0.1742, 0.9033], ["O", 0.2671, 0.5248, 0.9484], ["Hf", 0.3044, 0.1191, 0.7397], ["O", 0.8481, 0.8588, 0.8452], ["O", 0.1893, 0.4002, 0.81], ["Mg", 0.9572, 0.4787, 0.9325], ["Hf", 0.2321, 0.9086, 0.8857], ["Mg", 0.3542, 0.1762, 0.5197], ["Hf", 0.803, 0.2327, 0.8251], ["Mg", 0.529, 0.3101, 0.7996], ["O", 0.8053, 0.7862, 0.4854], ["O", 0.0557, 0.5672, 0.8824], ["O", 0.0965, 0.7667, 0.6803], ["O", 0.1407, 0.9407, 0.6244], ["O", 0.3721, 0.3513, 0.9867], ["O", 0.8854, 0.847, 0.9777], ["O", 0.3653, 0.2826, 0.8802], ["O", 0.9164, 0.3531, 0.7912], ["Mg", 0.8083, 0.9598, 0.7803], ["Mg", 0.0499, 0.2713, 0.7495], ["O", 0.4352, 0.0109, 0.6134], ["O", 0.2779, 0.3024, 0.4816], ["O", 0.5709, 0.3517, 0.6341], ["O", 0.8859, 0.1086, 0.545], ["O", 0.5094, 0.1693, 0.9587], ["Mg", 0.8111, 0.7333, 0.5482], ["Hf", 0.292, 0.8338, 0.7783], ["O", 0.087, 0.8064, 0.8967], ["O", 0.1877, 0.9514, 0.7382], ["O", 0.6433, 0.3283, 0.8499], ["O", 0.6622, 0.1814, 0.7858], ["O", 0.3622, 0.8714, 0.456], ["O", 0.6882, 0.1757, 0.6776], ["Hf", 0.6954, 0.4724, 0.8892], ["Hf", 0.0463, 0.7811, 0.6139], ["Mg", 0.2875, 0.4808, 0.5007], ["O", 0.9776, 0.2997, 0.9535], ["O", 0.9318, 0.8903, 0.7336], ["Hf", 0.5335, 0.1726, 0.643], ["O", 0.0877, 0.2953, 0.8716], ["Hf", 0.0523, 0.9902, 0.6885], ["O", 0.6509, 0.0934, 0.5932], ["Hf", 0.2444, 0.6586, 0.6759], ["Mg", 0.0637, 0.0139, 0.8054], ["Mg", 0.0418, 0.7417, 0.4944], ["O", 0.7238, 0.608, 0.6403], ["Hf", 0.981, 0.7262, 0.8513], ["O", 0.0316, 0.64, 0.9647], ["Hf", 0.0239, 0.2064, 0.5722], ["Mg", 0.5387, 0.2389, 0.8972], ["O", 0.6251, 0.7185, 0.7171], ["O", 0.4686, 0.8206, 0.9653], ["Hf", 0.5811, 0.904, 0.5892], ["O", 0.98, 0.7936, 0.5527], ["O", 0.2449, 0.3047, 0.7286], ["O", 0.8797, 0.6567, 0.7149], ["O", 0.1153, 0.1228, 0.9752]]}, "definitions": "The barrier for holes is the channel's valence edge less the insulator's, and that for electrons is the insulator's conduction edge less the channel's. By our own rule, the glass's valence edge passes over one filled level for every 20 anions, which in oxides usually puts it 0.2 to 0.7 eV under the highest, and with nitrogen can put it further. Its conduction edge passes over up to as many empty levels that are spread over fewer than ten atoms.", "run_times": ["r²SCAN and HSE06 on the channel's crystal in our DFT code (8 atoms): 120 s on 16 vCPUs (Intel Xeon).", "melt, quench and vibrations of the glass with PET-MAD, 6 runs (113 atoms): 3,678 to 3,972 s each on 4 vCPUs (AMD EPYC).", "r²SCAN relaxation of the glass in our DFT code, 6 runs (113 atoms): 161 to 482 s each on 16 vCPUs (AMD EPYC, Intel Xeon).", "levels of the glass in our DFT code, once with HSE06 and twice with dielectric-dependent PBE0, 6 runs (113 atoms): 420 to 601 s each on 16 vCPUs (AMD EPYC).", "melt and quench of the insulator on the channel with PET-MAD, 10 runs (236 atoms): 1,107 to 2,541 s each on 16 vCPUs (AMD EPYC).", "r²SCAN relaxation of the stack in our DFT code, 10 runs (236 atoms): 178 to 485 s each on 16 vCPUs (AMD EPYC, Intel Xeon)."]}